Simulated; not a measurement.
{"formula": "SrBiSb", "space_group": "P2_1/m", "property": "relaxed structure and formation energy", "method": {"name": "r²SCAN+rVV10", "program": "dft"}, "notes": ["A learned potential took the relaxation's first steps, and DFT finished it. No distortion of lower symmetry was looked for, except any that an order of spins or orbitals brings, so the crystal may be unstable against one.", "The values with spin–orbit coupling rest on a further run, with no atom moved. All the others leave it out.", "The hull is built from a list of measured and predicted phases of these elements, in the same method. Most of those were relaxed by a learned potential and then loosely by DFT, which in a few left the potential's cell as it was.", "Without spin–orbit coupling, which lowers free atoms of Tl, Pb, Bi and Po, the cohesive energy is too high.", "The states at the Fermi level are averaged over about 0.1 eV."], "structure": {"cell": {"a": 4.965, "b": 4.464, "c": 9.147, "beta": 102.82}, "sites": [["Sr", "2e", 0.0798, 0.25, 0.2145], ["Bi", "2e", 0.4574, 0.25, 0.8797], ["Sb", "2e", 0.6804, 0.25, 0.4806]], "relaxed_in": "r²SCAN+rVV10", "before_relaxation": {"source": "a calculated one from the Open Quantum Materials Database", "space_group": "P2_1/m", "cell": {"a": 4.969, "b": 4.489, "c": 9.132, "beta": 102.5}, "sites": [["Sr", "2e", 0.0878, 0.25, 0.2117], ["Bi", "2e", 0.4474, 0.25, 0.8768], ["Sb", "2e", 0.6854, 0.25, 0.4804]]}}, "values": {"formation_energy_eV_per_atom": -0.757, "energy_above_hull_meV_per_atom": 24, "cohesive_energy_eV_per_atom": 3.19, "band_gap_eV": 0.0, "states_at_fermi_level_per_eV_per_atom": 0.14, "unenhanced_sommerfeld_coefficient_mJ_per_K2_per_mol_of_atoms": 0.34, "density_g_per_cm3": 7.03, "volume_Å3_per_atom": 32.94, "magnetic_order": "none", "formation_energy_with_spin_orbit_eV_per_atom": -0.752, "band_gap_with_spin_orbit_eV": 0.0, "states_at_fermi_level_with_spin_orbit_per_eV_per_atom": 0.2, "dimensions_of_bonding": 3, "is_polar": false, "nearest_neighbours_Å": {"Sb–Sb": 2.93, "Bi–Bi": 3.1, "Sr–Sb": 3.41}, "neighbours": {"Sr": "4 Sb (1 at 3.41, 1 at 3.46 and 2 at 3.56 Å) and 6 Bi at 3.44 to 3.93 Å", "Bi": "2 Bi at 3.10 Å (92° apart), 6 Sr at 3.44 to 3.93 Å and 2 Sb at 3.91 Å", "Sb": "2 Sb at 2.93 Å (99° apart) and 4 Sr (1 at 3.41, 1 at 3.46 and 2 at 3.56 Å)"}, "lowest_mixture_of_other_formulas": [{"formula": "Sr2Sb3", "space_group": "P2_1/c", "share_of_atoms": 0.556, "formation_energy_eV_per_atom": -0.97, "structure_is_from": "the Materials Project"}, {"formula": "SrBi2", "space_group": "P2_1/m", "share_of_atoms": 0.333, "formation_energy_eV_per_atom": -0.726, "structure_is_by_analogy": true}, {"formula": "Bi", "share_of_atoms": 0.111}], "energy_above_that_mixture_meV_per_atom": 24}, "notes_on_the_results": {"notes": ["The formation energy is relative to fcc Sr (ferromagnetic in r²SCAN+rVV10, unlike the real metal; the moments lower that metal by about 8 meV per Sr atom), rhombohedral Bi and rhombohedral Sb.", "Another structure of this formula, one from Alexandria in space group Cmcm, lies 16 meV per atom below the crystal. That structure has a formation energy of −0.773 eV per atom and 32.2 Å³ per atom, and is listed with 6 atoms in its primitive cell. On its own mesh of k-points, that structure's gap is zero in r²SCAN+rVV10.", "No moments survive from a start with parallel spins.", "It has no gap, as the valence and conduction bands overlap, by at least 0.56 eV.", "With spin–orbit coupling it has no gap, as the valence and conduction bands overlap by at least 0.46 eV. Without it there is none, as they overlap by at least 0.56 eV. The two overlaps come from different k-points, so a change in them needn't all be the coupling's."], "on_the_method": {"known_error": "On compounds with a large volume per atom in our tests, it missed measured formation enthalpies by 0.06 eV per atom and volumes by 1.7% on average. Its competing phases and elements may have used any of our builds. Put on one zero, their energies agreed within 0.13 meV per atom in nine of ten, but about one magnetic run in fifty ended in another state."}}, "run_times": {"relaxation_and_ground_state": ["The learned potential PET-MAD, first guess at the structure, which DFT may not use (6 atoms): 16 s on 4 vCPUs (AMD EPYC).", "r²SCAN+rVV10 single point, 2 runs (6 atoms): 17 s (168 k-points, light settings) and 18 s (48 k-points, spin-polarised) on 4 vCPUs (Intel Xeon).", "r²SCAN+rVV10 single point, 2 runs (6 atoms): 12 s (168 k-points, spin-polarised, light settings) and 15 s (480 k-points) on 16 vCPUs (Intel Xeon).", "r²SCAN+rVV10 relaxation (6 atoms, 196 k-points, 8 steps): 17 s on 16 vCPUs (Intel Xeon).", "r²SCAN+rVV10 single point with band energies, 2 runs (6 atoms, 252 k-points): 11 s (bands at 333 k-points) and 27 s (bands at 1,085 k-points) on 16 vCPUs (Intel Xeon).", "r²SCAN+rVV10 single point with band energies, 2 runs (6 atoms, 252 k-points): 15 s (bands at 20 k-points) and 23 s (bands at 15 k-points) on 4 vCPUs (Intel Xeon).", "r²SCAN+rVV10 single point with density of states (6 atoms, 96 k-points, 768-point k-mesh for the density of states): 11 s on 16 vCPUs (Intel Xeon).", "r²SCAN+rVV10+SOC single point with density of states (6 atoms, 96 k-points, 768-point k-mesh for the density of states): 43 s on 16 vCPUs (Intel Xeon).", "r²SCAN+rVV10+SOC single point with band energies (6 atoms, 96 k-points, bands at 13 k-points): 17 s on 16 vCPUs (Intel Xeon).", "Together these used 47 vCPU-minutes."]}}